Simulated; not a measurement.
{"formula": "ErYCl3", "space_group": "C2/m", "property": "effective masses", "method": {"name": "r²SCAN+rVV10 without spin–orbit coupling or phonons, as the bare bands' conductivity masses, averaged over each edge's carriers at 300 K", "program": "Our DFT code and BoltzTraP2 26.3.1"}, "notes": ["A carrier's mass is the harmonic mean over directions.", "The distance to the next band is the least at one k-point, among the states within 0.1 eV of the edge.", "Real 4f levels, which are left out, can lie within the gap, and then take the place of a band edge.", "Values are capped at 50 mₑ. A heavier mass is only rough, and the interpolation's noise can make it far too light.", "Coordinates of k are in the reciprocal axes of the conventional cell.", "The remaining notes are on the crystal's structure and ground state.", "Er is calculated as trivalent, with its 4f electrons held in the core, so their moment and levels are left out. Its PAW file is pslibrary's, regenerated with an added f projector that was set by agreement with VASP."], "caution": "Some of these results are doubtful; see the notes after them.", "values": {"electron_mass_mₑ": 1.3, "electron_masses_by_direction_mₑ": {"along b": 0.84, "at 7° from c": 1.3, "at 7° from the normal to the bc plane": 3.9}, "electron_density_of_states_mass_mₑ": 2.4, "effective_density_of_conduction_states_at_300_K_per_cm3": 9.1e+19, "conduction_bottom_at": "near k = (1, 0.42, 0)", "distance_to_the_next_conduction_band_eV": 0.15, "hole_mass_mₑ": 3.2, "hole_masses_by_direction_mₑ": {"along a": 1.8, "along b": 2.6, "normal to the ab plane": "over 50"}, "hole_density_of_states_mass_mₑ": 6.6, "effective_density_of_valence_states_at_300_K_per_cm3": 4.3e+20, "valence_top_at": "near k = (0, 0.32, 0.5)", "distance_to_the_next_valence_band_eV": 0.24}, "structure": {"cell": {"a": 14.987, "b": 3.793, "c": 9.964, "beta": 117.96}, "sites": [["Er", "4i", 0.1372, 0, 0.2926], ["Y", "4i", 0.4114, 0, 0.0521], ["Cl", "4i", 0.0462, 0, 0.7273], ["Cl", "4i", 0.2305, 0, 0.1197], ["Cl", "4i", 0.3404, 0, 0.4894]], "relaxed_in": "r²SCAN+rVV10", "starting_structure": "a calculated one from the Alexandria database"}, "ground_state": {"method": "r²SCAN+rVV10", "program": "our DFT code", "energy_above_hull_meV_per_atom": 2, "magnetic_order_without_4f_moments": "none"}, "notes_on_the_results": {"notes": ["Holes, whose edge lies at a point near k = (0, 0.32, 0.5): 1.83 mₑ along a, 2.56 along b and 73 normal to the ab plane, with a harmonic mean of 3.16. Their density-of-states mass, with all bands and valleys, is 6.65 mₑ. At the edge's own wavevector, the next band lies 0.48 eV lower. Among the states within 0.1 eV of the edge, that vertical distance falls to about 0.24 eV.", "HSE06 puts the valence top at zone-boundary point k = (1, 0, −0.5), so the holes' masses may differ from these.", "The remaining notes are on the crystal's structure and ground state.", "The crystal's strongest bonds, judged by their lengths, formed layers before its relaxation, and now form a three-dimensional network.", "At its size, the gap in r²SCAN+rVV10 is typically 20 to 40% too narrow, by our tests, and can be under half the real one."], "on_the_method": {"known_error": "We have no test on bands as narrow as its holes', whose masses depend strongly on the functional, and whose real carriers often hop as small polarons."}}, "run_times": {"this_property": ["Our DFT code, r²SCAN+rVV10 single point with band energies, 5 runs (10 atoms, 108 k-points): from 8 s (bands at 293 k-points) to 23 s (bands at 320 k-points) on 16 vCPUs, summing to 73 s.", "Our DFT code, r²SCAN+rVV10 single point with band energies (10 atoms, 108 k-points, bands at 2 k-points): 17 s on 4 vCPUs (Intel Xeon).", "BoltzTraP2, band interpolation and Boltzmann transport (10 atoms, 4 bands, 583 irreducible k-points): 7 s on 4 vCPUs (AMD EPYC).", "Together these used 21 vCPU-minutes."]}}